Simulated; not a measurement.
{"formula": "Tl2GeI2Cl2", "space_group": "I4/mmm", "property": "orbital make-up of the electronic states", "method": {"name": "r²SCAN+rVV10, with Löwdin's projections of the states", "program": "our DFT code", "known_error": "In our tests on 61 crystals, our DFT code and VASP agreed within 0.05 eV on a centre and 1 point on a share nine times in ten, but another choice of orbitals often changes a share by 10 to 60% of itself, and typically moves a centre by 0.1 eV, or by 0.3 for an early metal's d and 0.7 for a metal's p."}, "notes": ["Our DFT code projects the states on free atoms' orbitals, made orthogonal by Löwdin's method, and our own script averages over energy, so counts and shares are approximate.", "A shell's centre is the mean energy of the middle 80% of its filled states, over all its element's atoms, and its marks are the means around their 10% and 90% points. Its count includes its share of the bonds, so a formally empty shell has one too.", "Energies are from the valence-band top, and states are counted down to −17 eV. A shell may have gaps between its marks, so its centre is a mean and needn't be a level. Weight in a distant band can pull a mark far out, and the centre too.", "The shares of the highest filled and the lowest empty state are means over any states that are degenerate with them. Those within 0.3 eV can differ, since a flatter band nearby can outweigh that state.", "The rest of the states lies in shells that aren't named, such as most elements' outer s, or in no orbital, as between the atoms.", "These states are calculated without spin–orbit coupling, which would split I 5p and Tl 6p.", "The remaining notes are on the crystal's structure and ground state.", "Without spin–orbit coupling, the gap in r²SCAN+rVV10 of a halide of Tl or Pb is typically about 10% too narrow."], "values": {"filled_shells": {"Tl 6s": {"electrons_per_atom": 2.0, "centre_eV": -4.98, "lower_mark_eV": -6.0, "upper_mark_eV": -2.0}, "Tl 6p": {"electrons_per_atom": 0.8, "centre_eV": null, "lower_mark_eV": null, "upper_mark_eV": -1.8}, "Ge 4s": {"electrons_per_atom": 1.9, "centre_eV": -6.91, "lower_mark_eV": -11.2, "upper_mark_eV": -1.1}, "Ge 4p": {"electrons_per_atom": 1.7, "centre_eV": null, "lower_mark_eV": null, "upper_mark_eV": -2.4}, "I 5p": {"electrons_per_atom": 5.2, "centre_eV": -2.3, "lower_mark_eV": -4.4, "upper_mark_eV": -1.5}, "Cl 3p": {"electrons_per_atom": 5.4, "centre_eV": -3.98, "lower_mark_eV": -6.4, "upper_mark_eV": -2.5}}, "shares_within_0.3_eV_of_the_valence_band_top_percent": {"Cl 3p": 35, "Ge 4s": 34, "I 5p": 18, "Ge 4p": 6, "Tl 6p": 3, "Tl 6s": 1, "the rest": 2}, "shares_within_0.3_eV_of_the_conduction_band_bottom_percent": {"Ge 4p": 78, "Cl 3p": 3, "I 5p": 3, "Tl 6p": 1, "Ge 4s": 1, "the rest": 14}, "shares_of_the_highest_filled_state_percent": {"Cl 3p": 41, "Ge 4s": 37, "I 5p": 17, "Tl 6p": 2, "Tl 6s": 1, "the rest": 1}, "shares_of_the_lowest_empty_state_percent": {"Ge 4p": 83, "I 5p": 2, "the rest": 15}}, "structure": {"cell": {"a": 5.139, "c": 17.47}, "sites": [["Tl", "4e", 0, 0, 0.3678], ["Ge", "2a", 0, 0, 0], ["I", "4e", 0, 0, 0.1713], ["Cl", "4c", 0, 0.5, 0]], "relaxed_in": "r²SCAN+rVV10", "starting_structure": "a calculated one from the Open Quantum Materials Database"}, "ground_state": {"method": "r²SCAN+rVV10", "program": "our DFT code", "energy_above_hull_meV_per_atom": 17, "magnetic_order": "none"}, "notes_on_the_results": {"notes": ["Part of Tl 6p lies far down, among the s bands, which pull its lower mark down to −14.1 eV, and can pull its centre too, which comes out at −4.81 eV, so neither is given as a value.", "Part of Ge 4p lies far down, among the s bands, which pull its lower mark down to −15.4 eV, and can pull its centre too, which comes out at −5.94 eV, so neither is given as a value."]}, "run_times": {"this_property": ["Our DFT code, r²SCAN+rVV10 single point with density of states (7 atoms, 5×5×5 k-mesh, 11×11×11 k-mesh for the density of states): 20 s on 16 vCPUs (Intel Xeon)."]}}